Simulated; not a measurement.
{"formula": "PrRu4P12", "space_group": "Im-3", "property": "plasma frequency and Fermi velocity", "method": {"name": "r²SCAN", "program": "Our DFT code and BoltzTraP2 26.3.1", "known_error": "In our tests on 28 metals, its plasma frequencies missed the measured ones by 13% in the median and were mostly too high, most of all in the magnets Fe and FeSn, at 1.7 and 2.6 times the measured."}, "notes": ["BoltzTraP2 interpolated the bands from 57 irreducible k-points. The sums over the Fermi surface are at 300 K, without spin–orbit coupling. The plasma frequency is Drude's, unscreened. All electrons are taken to have one mean free path λ, which isn't calculated. Correlations that make electrons heavier are left out.", "The remaining notes are on the crystal's structure and ground state.", "Pr is calculated as trivalent, with its 4f electrons held in the core, so their moment and levels are left out. Its PAW file is pslibrary's, regenerated with an added f projector that was set by agreement with VASP."], "values": {"plasma_frequency_eV": 1.57, "rms_fermi_velocity_1e5_m_per_s": 2.19, "resistivity_times_mean_free_path_1e-16_ohm_m2": 52.5}, "structure": {"cell": {"a": 8.079}, "sites": [["Pr", "2a", 0, 0, 0], ["Ru", "8c", 0.25, 0.25, 0.25], ["P", "24g", 0, 0.1436, 0.3581]], "relaxed_in": "r²SCAN", "starting_structure": "a calculated one from the Materials Project"}, "ground_state": {"method": "r²SCAN", "program": "our DFT code", "energy_above_hull_meV_per_atom": 12, "magnetic_order_without_4f_moments": "none"}, "notes_on_the_results": {"notes": ["On their own k-mesh, these sums have 0.30 states per eV and atom at the Fermi level."]}, "run_times": {"this_property": ["Our DFT code, r²SCAN single point with band energies (17 atoms, 6×6×6 k-mesh, bands at 23 k-points): 17 s on 4 vCPUs (AMD EPYC).", "Our DFT code, r²SCAN single point with band energies, 2 runs (17 atoms, 6×6×6 k-mesh): 8 s (bands at 57 k-points) and 26 s (bands at 320 k-points) on 16 vCPUs (AMD EPYC).", "BoltzTraP2, band interpolation and Boltzmann transport, 2 runs (17 atoms, 4 bands): 3 s (57 irreducible k-points) and 4 s (23 irreducible k-points) on 4 vCPUs (AMD EPYC).", "Together these used 11 vCPU-minutes."]}}